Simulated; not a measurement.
{"formula": "LuWO4Cl", "space_group": "P-1", "property": "effective masses", "method": {"name": "r²SCAN without spin–orbit coupling or phonons, as the bare bands' conductivity masses, averaged over each edge's carriers at 300 K", "program": "The DFT code and BoltzTraP2 26.3.1", "known_error": "In our tests against HSE06 with spin–orbit coupling, r²SCAN's mean masses were 8% off for the electrons of 12 semiconductors and 13% off for the holes of nine, which were mostly too light."}, "notes": ["A carrier's mass is the harmonic mean over directions.", "The distance to the next band is the least at one k-point, among the states within 0.1 eV of the edge.", "Spin–orbit coupling on its heavy atoms can change the masses markedly.", "r²SCAN puts lutetium's filled 4f level too high, so it may form the valence top here or mix into it, where a real crystal's doesn't.", "Coordinates of k are in the reciprocal axes of the conventional cell.", "The remaining notes are on the crystal's structure and ground state.", "In a wide-gap oxide of Ti, V, Nb, Ta, Mo or W, the gap in r²SCAN is typically 0 to 15% below the measured edge of absorption, by our tests."], "values": {"electron_mass_mₑ": 1.7, "electron_masses_by_direction_mₑ": {"at 23° from [1−1−1]": 1.1, "at 21° from the normal to the ab plane": 1.9, "at 21° from a": 2.8}, "electron_density_of_states_mass_mₑ": 1.8, "effective_density_of_conduction_states_at_300_K_per_cm3": 5.9e+19, "conduction_bottom_at": "zone-boundary point k = (0, 0, 0.5)", "distance_to_the_next_conduction_band_eV": 0.31, "hole_mass_mₑ": 2.0, "hole_masses_by_direction_mₑ": {"along c": 0.69, "at 12° from the normal to the bc plane": 18, "at 5° from the normal to the ac plane": 39}, "hole_density_of_states_mass_mₑ": 4.8, "effective_density_of_valence_states_at_300_K_per_cm3": 2.6e+20, "valence_top_at": "zone-boundary point k = (0, 0.5, 0)", "distance_to_the_next_valence_band_eV": 0.13}, "structure": {"cell": {"a": 5.891, "b": 6.51, "c": 6.862, "alpha": 73.56, "beta": 76.96, "gamma": 70.64}, "sites": [["Lu", "2i", 0.2422, 0.2008, 0.3679], ["W", "2i", 0.3814, 0.3561, 0.7644], ["O", "2i", 0.0909, 0.5218, 0.701], ["O", "2i", 0.3594, 0.252, 0.0319], ["O", "2i", 0.4182, 0.4749, 0.3116], ["O", "2i", 0.4746, 0.1294, 0.6313], ["Cl", "2i", -0.0015, 0.0329, 0.7293]], "relaxed_in": "r²SCAN", "starting_structure": "a calculated one from the Materials Project"}, "ground_state": {"method": "r²SCAN", "program": "dft", "energy_above_hull_meV_per_atom": 0, "magnetic_order": "none"}, "run_times": {"this_property": ["r²SCAN single point with band energies, 5 runs (14 atoms, 48 k-points): from 9 s (bands at 122 k-points) to 18 s (bands at 320 k-points) on 16 vCPUs (AMD EPYC), summing to 68 s.", "BoltzTraP2, band interpolation and Boltzmann transport (14 atoms, 6 bands, 654 irreducible k-points): 12 s on 4 vCPUs (AMD EPYC).", "Together these used 19 vCPU-minutes."]}}